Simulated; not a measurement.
{"material": "A free film of rutile (P4₂/mnm) SnO2 with (101) faces, 6 layers of cations thick, at its crystal's own lattice, with 1 × (HCl taken up) on each face of the cell", "series": ["A free film of rutile (P4₂/mnm) SnO2 with (101) faces, 6 layers of cations thick, at its crystal's own lattice, with both faces ended alike. What changes is the ending."], "method": "Plane-wave PAW DFT in VASP 6.6.1, with static nuclei and a 600 eV cutoff, on a neutral periodic film of Sn12O24Cl2H2 with 14 Å of vacuum and a dipole correction. It was cut from the crystal's r²SCAN+rVV10 structure (indexed on a cell of 4.748, 4.748 and 3.201 Å at 90.0°, 90.0° and 90.0°), with a face of 4.748 × 5.726 Å at 90.0°. Energies are on a 2×3 k-mesh that is shifted off Γ. Levels are on a 4×4 one with Γ, which can miss a band's edge, and so are HSE06's energies, as differences from r²SCAN+rVV10's. One-shot HSE06 is HSE06's energy and levels on r²SCAN+rVV10's orbitals, without self-consistency. There is no vibrational energy, substrate or electrode. The learned potential PET-MAD, with an electrostatic term of ours, relaxed 580 arrangements of a face on 2 cuts of the crystal, with the inside held, and then 45 whole films. With its steps, r²SCAN+rVV10 relaxed 4 structures, and this is the lowest that keeps the phase. The others ended +0.00, +0.09 and +0.16 eV from it. No larger cell was searched, and no other phase unless the film fell into it. Every atom was free, with no symmetry. The other functionals' values are single points on that structure and on its crystal's. By our own marks, a film keeps its phase if at most a twentieth of its middle layers' bonds break, as few are new, and as vectors they lie within 0.35 Å of the crystal's on average. A bond that moves by over 1.2 Å counts as broken.", "known_errors": ["We have no measured energy for this sort of ending.", "The crystals' ionisation energies in HSE06, one-shot or self-consistent, against 9 from photoemission on oxides and GaN: 7% off on average (our mark is 10%), and 3 are too large in size; the changes between them are 71% off (mark 50%), and 24 of 27 go the right way. This missed our marks.", "A search with twice the effort, from another seed, found a lower form, by over 0.02 J/m², in 3 of 34 films with an ending or moved ions that keep their phase. The largest gain was 0.09 J/m², or 8% of their mean surface energy.", "The records give the forms so found, but a film with no such start may have missed as much.", "With hydrogen on the faces, the levels depend on which of several nearly tied arrangements is lowest. In 33 of our first 94 watered films with several forms, those within 0.1 eV of each other differed by over 0.5 eV in the vacuum's step, and by up to 1.9 eV, or 30% of an ionisation energy.", "In PBEsol, Quantum ESPRESSO's energies for each area differ from VASP's by 1.1% on average, in 82 of our bare films.", "On average over the 16 of our bare SnO2 films that had both, one-shot HSE06 differs from self-consistent HSE06 by 1.1% in the energy for each area, +0.05 eV (+0.6%) in the ionisation energy and +0.01 eV (+0.5%) in the gap."], "thickness_at_the_crystal's_density_nm": 1.59, "r²SCAN+rVV10_phase": "Of the 36 bonds that its middle has as cut, it has broken 0, and it has made 0 new. As vectors they lie 0.02 Å from the crystal's. The coordination there is 6.0. So it keeps its phase.", "energies": {"about": "The film's energy over that of its crystal and the gases, for the area of its two faces, so it's their mean. The cell takes up 2 HCl, as free molecules at 0 K.", "surface_energy_J_per_m2": {"r²SCAN+rVV10": 0.609, "r²SCAN": 0.506, "PBEsol": 0.39, "LDA": 0.393, "one-shot HSE06": 0.479, "spread_as_percent_of_the_main_value": 36}, "the_compound's_usual_phase": "rutile (P4₂/mnm)", "the_film's_energy_over_that_phase's_crystal_and_the_gases_meV_per_cation": {"r²SCAN+rVV10": 172.2, "r²SCAN": 143.0, "PBEsol": 110.3, "LDA": 111.3, "one-shot HSE06": 135.5}, "coverage": "3.68 × (HCl taken up) per nm²", "energy_of_the_change_from_the_bare_film_eV": {"for": "each (HCl taken up)", "r²SCAN+rVV10": -2.245, "r²SCAN": -2.066, "PBEsol": -1.98, "LDA": -2.387, "one-shot HSE06": -1.97, "methods_agree_on_the_sign": "yes"}}, "r²SCAN+rVV10_stress": {"about": "The film's stress beyond its crystal's, as the mean of its two faces. It's positive where a face would shrink, and x is along the cell's first axis.", "surface_stress_N_per_m": {"xx": -0.14, "yy": 0.98, "xy": 1.3}}, "levels_eV": {"the_top's_vacuum_over_the_bottom's": {"r²SCAN+rVV10": 0.0, "r²SCAN": 0.0, "PBEsol": 0.0, "LDA": 0.0}, "about_the_edges": "Against the vacuum beside each face. The film's own edges are its last filled and first empty levels, wherever in the film they lie. The crystal's edges are those of the bulk, placed by the mean potential at the middle layers' cations, so they leave out surface states and confinement.", "the_film's_own_edges": {"r²SCAN+rVV10": {"top": {"ionisation_energy": 8.2, "electron_affinity": 6.27}, "bottom": {"ionisation_energy": 8.2, "electron_affinity": 6.27}, "gap": 1.92}, "one-shot HSE06": {"top": {"ionisation_energy": 9.04, "electron_affinity": 6.08}, "bottom": {"ionisation_energy": 9.04, "electron_affinity": 6.08}, "gap": 2.96}}, "the_crystal's_edges": {"r²SCAN+rVV10": {"top": {"ionisation_energy": 8.27, "electron_affinity": 6.49}, "bottom": {"ionisation_energy": 8.27, "electron_affinity": 6.49}, "gap": 1.78}, "one-shot HSE06": {"top": {"ionisation_energy": 9.13, "electron_affinity": 6.27}, "bottom": {"ionisation_energy": 9.14, "electron_affinity": 6.27}, "gap": 2.87}}, "change_in_the_crystal's_ionisation_energy_from_the_bare_film_as_the_faces'_mean": {"r²SCAN+rVV10": 0.48, "one-shot HSE06": 0.48, "methods_agree_on_the_sign": "yes"}}, "r²SCAN+rVV10_structure": {"about": "Coordinations are Hoppe's effective ones, with their weighted bond lengths. An anion's charge is Bader's, with its hydrogens'. A face's anions are those down to 1.2 Å under its outer layer of cations.", "space_group_within_0.05_A": "P-1", "its_cut_leaves_two_like_faces": true, "the_crystal": {"coordination": 6.0, "bond_A": 2.061, "bader_charge_e": 2.6, "anions": ["4 O on 3 cations at 2.06 Å, -1.30 e"]}, "layers_of_cations_from_the_top": {"coordination": [5.4, 6.0, 6.0, 6.0, 6.0, 5.4], "bond_A": [2.085, 2.062, 2.061, 2.061, 2.062, 2.085], "bader_charge_e": [2.51, 2.6, 2.6, 2.6, 2.6, 2.51]}, "spacings_between_them_A": [2.637, 2.659, 2.651, 2.659, 2.636], "their_changes_from_the_crystal's_percent": [-0.6, 0.2, -0.1, 0.2, -0.7], "each_face's_anions_and_any_foreign_ones_inside": {"top": ["1 Cl on 1 cation at 2.41 Å, -0.58 e", "1 O on 2 cations at 1.97 Å, -1.22 e", "2 O on 3 cations at 2.09 Å, -1.28 e", "1 OH on 2 cations at 2.07 Å, -0.64 e"], "bottom": ["1 Cl on 1 cation at 2.41 Å, -0.58 e", "1 O on 2 cations at 1.97 Å, -1.22 e", "2 O on 3 cations at 2.09 Å, -1.28 e", "1 OH on 2 cations at 2.07 Å, -0.64 e"]}, "cell_A": [[4.748, 0.0, 0.0], [0.0, 5.726, 0.0], [0.0, 0.0, 31.7]], "fractional_positions": {"Cl": "0.7889 0.1224 0.7795; 0.2038 0.5604 0.2205", "H": "0.4517 0.9906 0.7534; 0.5411 0.6916 0.2467", "O": "0.3160 0.9063 0.7350; 0.2211 0.4182 0.7342; 0.8177 0.8313 0.6870; 0.7053 0.3374 0.6826; 0.1955 0.0994 0.6519; 0.3126 0.6054 0.6483; 0.6906 0.0174 0.6003; 0.8072 0.5199 0.6001; 0.1873 0.7917 0.5673; 0.3062 0.2883 0.5672; 0.8048 0.2070 0.5166; 0.6889 0.7063 0.5165; 0.3047 0.9765 0.4835; 0.1887 0.4759 0.4834; 0.6872 0.3944 0.4328; 0.8063 0.8910 0.4327; 0.1860 0.1629 0.3999; 0.3030 0.6654 0.3997; 0.6804 0.0769 0.3518; 0.7981 0.5831 0.3482; 0.2882 0.3454 0.3173; 0.1752 0.8514 0.3130; 0.7726 0.2638 0.2659; 0.6767 0.7758 0.2650", "Sn": "0.0152 0.1434 0.7116; 0.4890 0.6235 0.7061; 0.9955 0.8125 0.6263; 0.5009 0.3075 0.6251; 0.9990 0.4992 0.5419; 0.4965 0.9971 0.5417; 0.4971 0.6857 0.4583; 0.9946 0.1837 0.4581; 0.4925 0.3752 0.3749; 0.9979 0.8702 0.3737; 0.5042 0.0589 0.2939; 0.9778 0.5391 0.2884"}}, "run_times": ["a crystal's r²SCAN+rVV10 relaxation in VASP, with steps from PET-MAD (6 atoms): 398 s on 16 vCPUs (AMD EPYC).", "a search of the faces with the learned potential PET-MAD, 6 runs (36 to 40 atoms): 110 to 397 s each on 16 vCPUs (AMD EPYC, Intel Xeon).", "a film's r²SCAN+rVV10 relaxation in VASP, with steps from PET-MAD, 7 runs (36 to 40 atoms): 963 to 2,640 s each on 16 vCPUs (AMD EPYC, Intel Xeon).", "relaxations with the learned potential PET-MAD, 3 runs (36 to 40 atoms): 18 to 35 s each on 8 vCPUs (AMD EPYC, Intel Xeon).", "a film's single points in VASP, in r²SCAN+rVV10, r²SCAN, PBEsol and the LDA, with Bader's charges by critic2, 2 runs (36 to 40 atoms): 1,234 to 1,532 s each on 16 vCPUs (AMD EPYC).", "a film's one-shot HSE06 single point in VASP, after one in r²SCAN+rVV10, 2 runs (36 to 40 atoms): 1,550 to 1,673 s each on 16 vCPUs (AMD EPYC, Intel Xeon).", "a crystal's single points in VASP, in r²SCAN+rVV10, r²SCAN, PBEsol and the LDA, with Bader's charges by critic2 (6 atoms): 233 s on 8 vCPUs (AMD EPYC).", "a crystal's one-shot HSE06 single point in VASP, after one in r²SCAN+rVV10, 2 runs (6 atoms): 336 to 343 s each on 16 vCPUs (AMD EPYC).", "a crystal's single points in VASP, in r²SCAN+rVV10, r²SCAN, PBEsol and the LDA, with Bader's charges by critic2 (6 atoms): 265 s on 16 vCPUs (Intel Xeon).", "a molecule's r²SCAN+rVV10 relaxation in VASP, and its single points in the other functionals (2 atoms): 239 s on 16 vCPUs (AMD EPYC)."]}